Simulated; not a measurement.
{"formula": "Mg2Al3CrS8", "space_group": "R-3m", "property": "electric field gradients and quadrupole couplings", "method": {"name": "r²SCAN", "program": "dft", "known_error": "In our tests on 74 crystals, none a known magnet or with a U, 83 quadrupole couplings lay typically 10% from the measured ones, but small ones can be far off, and in four salts with nearly degenerate d orbitals Fe's Mössbauer splittings were mostly 1.6 to 3 times too large."}, "notes": ["The gradients are for atoms at rest. Vzz is the tensor's principal value of largest size. A coupling is the size of eQVzz/h, for the isotope's tabulated quadrupole moment Q (Stone, IAEA, INDC(NDS)-0833, 2021). A site's number counts its element's sites in the structure's order.", "The gradients are those of the magnetic state, whose order, uneven filling of the orbitals or slight distortion can give a site a gradient or an asymmetry that the structure's symmetry forbids. Where it makes a site's atoms differ, the largest is given. An NQR line leaves out the hyperfine field of that order, which would split it.", "The remaining notes are on the crystal's structure and ground state.", "r²SCAN can choose the wrong magnetic order, or give one to a crystal that really has none."], "caution": "The crystal's structure or ground state is in some doubt; see the notes after the results.", "structure": {"cell": {"a": 7.184, "c": 17.699}, "sites": [["Mg", "6c", 0, 0, 0.3742], ["Al", "9d", 0.5, 0, 0.5], ["Cr", "3a", 0, 0, 0], ["S", "6c", 0, 0, 0.238], ["S", "18h", 0.1507, 0.8493, 0.0876]], "relaxed_in": "r²SCAN", "starting_structure": "a calculated one from the Materials Project"}, "values": {"sites": {"Mg": {"Vzz_1e21_V_per_m2": -0.112, "asymmetry": 0.0, "isotope": "25Mg", "quadrupole_coupling_size_MHz": 0.541, "highest_NQR_line_MHz": 0.162}, "Al": {"Vzz_1e21_V_per_m2": -0.31, "asymmetry": 0.02, "Vzz_axis": "at 50° to its shortest bond (to S)", "isotope": "27Al", "quadrupole_coupling_size_MHz": 1.11, "highest_NQR_line_MHz": 0.332}, "Cr": {"Vzz_1e21_V_per_m2": -0.61, "asymmetry": 0.0, "isotope": "53Cr", "quadrupole_coupling_size_MHz": 2.22, "highest_NQR_line_MHz": 1.11}, "S1": {"Vzz_1e21_V_per_m2": -1.37, "asymmetry": 0.0, "isotope": "33S", "quadrupole_coupling_size_MHz": 2.3, "highest_NQR_line_MHz": 1.15}, "S2": {"Vzz_1e21_V_per_m2": -1.75, "asymmetry": 0.69, "isotope": "33S", "quadrupole_coupling_size_MHz": 2.93, "highest_NQR_line_MHz": 1.58}}}, "ground_state": {"method": "r²SCAN", "program": "dft", "energy_above_hull_meV_per_atom": 12, "magnetic_order": "antiferromagnetic"}, "notes_on_the_results": {"notes": ["Among the atoms of Al, Vzz lies along 3 different directions.", "By Löwdin's projections, Al's p orbital along the axis of Vzz holds 0.56 electrons, and the two across it 0.57 each on average. These counts move charge from anions to cations, so they compare only between sites with like neighbours, and to about 0.03 electron. In our tests an imbalance of under 0.2 electron followed the gradient poorly.", "The remaining notes are on the crystal's structure and ground state.", "Without a U, the gap in r²SCAN of a compound with moments on an open d shell can be several times too narrow."]}, "run_times": {"this_property": ["r²SCAN single point with electric field gradients (28 atoms, 98 k-points, spin-polarised): 13 s on 16 vCPUs (AMD EPYC).", "r²SCAN single point (28 atoms, 98 k-points, spin-polarised): 19 s on 16 vCPUs (AMD EPYC).", "Together these used 8.5 vCPU-minutes."]}}